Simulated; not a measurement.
{"formula": "Rb2MgNiH6", "space_group": "P-3m1", "property": "relaxed structure and formation energy", "method": {"name": "r²SCAN", "program": "dft", "known_error": "On compounds other than oxides and halides in our tests, it missed measured formation enthalpies by 0.06 eV per atom and volumes by 1.6% on average. Its competing phases and elements may have used any of our builds. Put on one zero, their energies agreed within 0.13 meV per atom in nine of ten, but about one magnetic run in fifty ended in another state."}, "notes": ["A learned potential took the relaxation's first steps, and DFT finished it. No distortion of lower symmetry was looked for, except any that an order of spins or orbitals brings, so the crystal may be unstable against one.", "In our tests the cohesive energies of 22 transition metals missed by 0.4 eV per atom on average, and a compound carries its elements' errors in proportion.", "The formation energy leaves out zero-point energy, which matters with so much hydrogen.", "Our list of phases has no other structure of this formula, so none was compared.", "Its gap is called direct or indirect in the zone of the magnetic cell, which is twice as large as the crystal's primitive cell and folds its bands.", "r²SCAN can choose the wrong magnetic order, or give one to a crystal that really has none."], "caution": "Some of these results are doubtful; see the notes after them.", "structure": {"cell": {"a": 6.007, "c": 4.847}, "sites": [["Rb", "2d", "1/3", "2/3", 0.2867], ["Mg", "1a", 0, 0, 0], ["Ni", "1b", 0, 0, 0.5], ["H", "6i", 0.1326, 0.8674, 0.7108]], "relaxed_in": "r²SCAN", "before_relaxation": {"source": "a calculated one from the Alexandria database", "space_group": "P-3m1", "cell": {"a": 6.065, "c": 4.872}, "sites": [["Rb", "2d", "1/3", "2/3", 0.2864], ["Mg", "1a", 0, 0, 0], ["Ni", "1b", 0, 0, 0.5], ["H", "6i", 0.1308, 0.8692, 0.7048]]}}, "values": {"formation_energy_eV_per_atom": -0.259, "energy_above_hull_meV_per_atom": 39, "cohesive_energy_eV_per_atom": 2.45, "band_gap_eV": 1.43, "gap_is_direct": false, "least_direct_gap_eV": 1.55, "density_g_per_cm3": 2.85, "volume_Å3_per_atom": 15.15, "magnetic_order": "antiferromagnetic", "kind_of_order_is_decided_in_this_method": true, "net_moment_μB_per_formula_unit": 0.0, "dimensions_of_bonding": 3, "is_polar": false, "nearest_neighbours_Å": {"Ni–H": 1.72, "Mg–H": 1.97, "Rb–H": 2.93}, "neighbours": {"Rb": "12 H (3 at 2.93, 6 at 3.02 and 3 at 3.49 Å) [distorted RbH₁₂ anticuboctahedron]", "Mg": "6 H at 1.97 Å", "Ni": "6 H at 1.72 Å [NiH₆ octahedron]", "H": "1 Ni at 1.72 Å, 1 Mg at 1.97 Å and 4 Rb (1 at 2.93, 2 at 3.02 and 1 at 3.49 Å)"}, "shortest_distances_of_other_pairs_Å": {"Mg–Ni": 2.42, "Rb–Ni": 3.62, "Rb–Mg": 3.74}, "lowest_mixture_of_other_formulas": [{"formula": "RbMgH3", "space_group": "P6_3/mmc", "share_of_atoms": 0.5, "formation_energy_eV_per_atom": -0.337, "structure_is_from": "the Materials Project"}, {"formula": "RbNiH3", "space_group": "P6_3/mmc", "share_of_atoms": 0.5, "formation_energy_eV_per_atom": -0.26, "structure_is_by_analogy": true}], "energy_above_that_mixture_meV_per_atom": 39}, "notes_on_the_results": {"notes": ["The hull is built from a list of measured and predicted phases of these elements, in the same method. Most of those were relaxed by a learned potential and then loosely by DFT, which in a few left the potential's cell as it was. Where a further search of such a phase's structure and magnetic order ended lower and lowers the hull, that result counts.", "Through its 6 H, Mg shares faces with 2 Ni. Through its 6 H, Ni shares faces with 2 Mg. That count leaves out Rb.", "The formation energy is relative to bcc Rb, hcp Mg, ferromagnetic fcc Ni and H₂ molecules.", "A non-collinear magnetic order, of which none was calculated, is likely to be lower.", "In its magnetic order, a distortion strains the crystal by up to 0.3%, which is averaged out in the structure that is given.", "Without a U, the gap in r²SCAN of a compound with moments on an open d shell can be several times too narrow."]}, "run_times": {"relaxation_and_ground_state": ["The learned potential PET-OMat, first guess at the structure, which DFT may not use (10 atoms): 10 s on 4 vCPUs (AMD EPYC).", "r²SCAN single point, 7 runs: from 6 s (10 atoms, 150 k-points, light settings) to 22 s (10 atoms, 288 k-points, spin-polarised) on 4 vCPUs (Intel Xeon), summing to 78 s.", "r²SCAN single point, 3 runs (20 atoms, spin-polarised): from 6 s (72 k-points, light settings) to 15 s (144 k-points) on 16 vCPUs (Intel Xeon), summing to 27 s.", "r²SCAN relaxation, 2 runs (spin-polarised): 10 s (20 atoms, 36 k-points, 5 steps) and 11 s (10 atoms, 150 k-points, 6 steps) on 16 vCPUs (Intel Xeon).", "r²SCAN single point with band energies, 3 runs (20 atoms, 144 k-points, spin-polarised): from 6 s (bands at 15 k-points) to 21 s (bands at 51 k-points) on 16 vCPUs, summing to 36 s.", "Together these used 28 vCPU-minutes."]}}